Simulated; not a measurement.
{"formula": "Na2Mn(SO4)2", "space_group": "C2/c", "property": "band gap and magnetic moments under pressure", "method": {"name": "r²SCAN+U (U = 1.7 eV on Mn), from cells of slightly less and more volume with the shape and atoms relaxed, at 0 K", "program": "dft", "known_error": "In our tests of r²SCAN on nine mostly stiff crystals without moments, the gap's dE/d ln V was on average 1.0 eV from the measured one and its dE/dP 7 meV per GPa, though a soft crystal's error per GPa can be many times that, and those tests say nothing of a magnet's slopes."}, "notes": ["The remaining notes are on the crystal's structure and ground state.", "In our tests on oxides of divalent Mn or Ni, the gap in r²SCAN with a U was mostly too narrow, by up to 1.8 eV.", "r²SCAN+U can choose the wrong magnetic order, or give one to a crystal that really has none."], "values": {"gap_slope_with_pressure_meV_per_GPa": 60.0, "gap_slope_with_log_volume_eV": -2.64, "least_direct_gap_slope_with_log_volume_eV": -2.58, "log_moment_slope_with_log_volume": 0.01, "hydrostatic_bulk_modulus_GPa": 44.0}, "structure": {"cell": {"a": 10.067, "b": 8.132, "c": 8.676, "beta": 116.68}, "sites": [["Na", "8f", 0.137, 0.0532, 0.4404], ["Mn", "4e", 0, 0.5789, 0.25], ["S", "8f", 0.1901, 0.2865, 0.1872], ["O", "8f", 0.1111, 0.1277, 0.141], ["O", "8f", 0.1464, 0.3949, 0.0357], ["O", "8f", 0.1464, 0.2389, 0.7308], ["O", "8f", 0.1543, 0.369, 0.3173]], "relaxed_in": "r²SCAN+U (U = 1.7 eV on Mn)", "starting_structure": "a measured one from the Crystallography Open Database"}, "ground_state": {"method": "r²SCAN+U", "program": "dft", "energy_above_hull_meV_per_atom": 1, "band_gap_eV": 5.0, "magnetic_order": "antiferromagnetic"}, "notes_on_the_results": {"notes": ["With 2% less and more volume (steps of 0.02 in ln V), and the shape and atoms relaxed, in the same magnetic order, the pressure changes by +0.93 and −0.83 GPa, which is a bulk modulus of 44.0 GPa. Each 1% of volume changes a by 0.31%, b by 0.34% and c by 0.49%, and the angles too.", "The r²SCAN+U gap changes by +55 meV when squeezed and by −50 meV when stretched, so dE/d ln V is −2.64 eV and dE/dP is 60.0 meV per GPa.", "The least direct gap changes by +54 meV when squeezed and by −49 meV when stretched, so its dE/d ln V is −2.58 eV and its dE/dP is 58.7 meV per GPa.", "The integral of the spin density's size, which is 0.38 μB per atom, changes by −0.01% when squeezed and by +0.01% when stretched, so d ln m/d ln V is 0.01."]}, "run_times": {"this_property": ["r²SCAN+U relaxation in a fixed cell, 9 runs (52 atoms, 72 k-points, spin-polarised): from 54 s (2 steps) to 2.1 min (7 steps) on 16 vCPUs (AMD EPYC), summing to 14 min.", "r²SCAN+U single point with band energies, 3 runs (52 atoms, 72 k-points, bands at 48 k-points, spin-polarised): 67 to 79 s each on 16 vCPUs (AMD EPYC), summing to 3.7 min.", "Together these used 4.8 vCPU-hours."]}}